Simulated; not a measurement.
{"series": "Ions by the loss of SiMe3 from Ga(SiMe3)X2, in the gas", "what_changes": "the ligand X", "about": "These values are gathered from the members' own records, and the series may have further members that aren't given here. A pair of members is compared in the methods that have both. The methods disagree on it if two put it in opposite orders, each by more than any stated margin, and it's otherwise too close to tell if one is within that margin. Signs are counted likewise. A percentage is null where the mean size is within the margin. Agreement between methods doesn't show that they're right.", "quantities": [{"quantity": "the threshold at 0 K of dissociative attachment, with the electron on what is lost, in eV", "methods_and_checks": ["A threshold is the least energy that an electron has to bring for the parts at rest, with no barrier or resonance calculated, and a negative one means that the step gives out energy. Single points in PySCF, in a triple-zeta basis with diffuse functions (quadruple zeta for CCSD(T)), on ωB97X-D3(BJ) structures, with a shared spin–orbit shift and, unless the value is vertical, zero-point energy. A member may never have been made. Each ion has the lowest form that any start reached. Other isomers weren't searched for, and may lie lower. Thresholds of attachment aren't checked against measurements."], "members": [{"member": "e⁻ + GaH2(SiMe3) → GaH2 + SiMe3⁻ (X = H)", "ωB97M-V": 2.06, "PBE0-D3(BJ)": 2.14, "r²SCAN-D4": 2.08, "B2GP-PLYP-D3(BJ)": 2.2, "CCSD(T)": 2.06}, {"member": "e⁻ + GaMe2(SiMe3) → GaMe2 + SiMe3⁻ (X = Me)", "ωB97M-V": 2.05, "PBE0-D3(BJ)": 2.13, "r²SCAN-D4": 2.06, "B2GP-PLYP-D3(BJ)": 2.18, "CCSD(T)": 2.09}, {"member": "e⁻ + Ga(SiMe3)Cl2 → GaCl2 + SiMe3⁻ (X = Cl)", "ωB97M-V": 2.27, "PBE0-D3(BJ)": 2.34, "r²SCAN-D4": 2.28, "B2GP-PLYP-D3(BJ)": 2.4, "CCSD(T)": 2.28}], "agreement": {"margin": 0.05, "all methods": {"on_each_member's_sign": {"agree": 3, "disagree": 0}, "on_each_pair's_order": {"agree": 2, "disagree": 0, "too_close_to_tell": 1}}, "PBE0-D3(BJ) against ωB97M-V": {"on_each_member's_sign": {"agree": 3, "disagree": 0}, "on_each_pair's_order": {"agree": 2, "disagree": 0, "too_close_to_tell": 1}, "mean_difference": 0.0767, "mean_absolute_difference_as_percent_of_the_mean_size": 3.6, "mean_absolute_difference_in_changes_between_members_as_percent_of_their_mean_size": 4.5}, "r²SCAN-D4 against ωB97M-V": {"on_each_member's_sign": {"agree": 3, "disagree": 0}, "on_each_pair's_order": {"agree": 2, "disagree": 0, "too_close_to_tell": 1}, "mean_difference": 0.0133, "mean_absolute_difference_as_percent_of_the_mean_size": 0.6, "mean_absolute_difference_in_changes_between_members_as_percent_of_their_mean_size": 4.5}, "B2GP-PLYP-D3(BJ) against ωB97M-V": {"on_each_member's_sign": {"agree": 3, "disagree": 0}, "on_each_pair's_order": {"agree": 2, "disagree": 0, "too_close_to_tell": 1}, "mean_difference": 0.133, "mean_absolute_difference_as_percent_of_the_mean_size": 6.3, "mean_absolute_difference_in_changes_between_members_as_percent_of_their_mean_size": 4.5}, "CCSD(T) against ωB97M-V": {"on_each_member's_sign": {"agree": 3, "disagree": 0}, "on_each_pair's_order": {"agree": 2, "disagree": 0, "too_close_to_tell": 1}, "mean_difference": 0.0167, "mean_absolute_difference_as_percent_of_the_mean_size": 0.8, "mean_absolute_difference_in_changes_between_members_as_percent_of_their_mean_size": 18.2}}}, {"quantity": "the threshold at 0 K of dissociative ionisation, in eV", "methods_and_checks": ["A threshold is the least energy that an electron has to bring for the parts at rest, with no barrier or resonance calculated, and a negative one means that the step gives out energy. Single points in PySCF, in a triple-zeta basis with diffuse functions (quadruple zeta for CCSD(T)), on ωB97X-D3(BJ) structures, with a shared spin–orbit shift and, unless the value is vertical, zero-point energy. A member may never have been made. Each ion has the lowest form that any start reached. Other isomers weren't searched for, and may lie lower. The check that follows covers only the members that are marked as within it. On 16 measured thresholds of dissociative ionisation (of halomethanes, three hydrides and three carbonyls), ωB97M-V is off by a mean of 0.25 eV (2.1%), which passes the limit of 3% that was set beforehand, as do its trends."], "members": [{"member": "e⁻ + GaH2(SiMe3) → GaH2⁺ + SiMe3 + 2 e⁻ (X = H)", "ωB97M-V": 9.94, "PBE0-D3(BJ)": 9.9, "r²SCAN-D4": 9.93, "B2GP-PLYP-D3(BJ)": 9.92, "CCSD(T)": 9.98}, {"member": "e⁻ + GaMe2(SiMe3) → GaMe2⁺ + SiMe3 + 2 e⁻ (X = Me)", "ωB97M-V": 8.86, "PBE0-D3(BJ)": 8.75, "r²SCAN-D4": 8.75, "B2GP-PLYP-D3(BJ)": 8.82, "CCSD(T)": 8.95}, {"member": "e⁻ + Ga(SiMe3)Cl2 → GaCl2⁺ + SiMe3 + 2 e⁻ (X = Cl)", "ωB97M-V": 11.31, "PBE0-D3(BJ)": 11.23, "r²SCAN-D4": 11.24, "B2GP-PLYP-D3(BJ)": 11.28, "CCSD(T)": 11.31}], "agreement": {"margin": 0.05, "all methods": {"on_each_member's_sign": {"agree": 3, "disagree": 0}, "on_each_pair's_order": {"agree": 3, "disagree": 0}}, "PBE0-D3(BJ) against ωB97M-V": {"on_each_member's_sign": {"agree": 3, "disagree": 0}, "on_each_pair's_order": {"agree": 3, "disagree": 0}, "mean_difference": -0.0767, "mean_absolute_difference_as_percent_of_the_mean_size": 0.8, "mean_absolute_difference_in_changes_between_members_as_percent_of_their_mean_size": 2.9}, "r²SCAN-D4 against ωB97M-V": {"on_each_member's_sign": {"agree": 3, "disagree": 0}, "on_each_pair's_order": {"agree": 3, "disagree": 0}, "mean_difference": -0.0633, "mean_absolute_difference_as_percent_of_the_mean_size": 0.6, "mean_absolute_difference_in_changes_between_members_as_percent_of_their_mean_size": 4.1}, "B2GP-PLYP-D3(BJ) against ωB97M-V": {"on_each_member's_sign": {"agree": 3, "disagree": 0}, "on_each_pair's_order": {"agree": 3, "disagree": 0}, "mean_difference": -0.03, "mean_absolute_difference_as_percent_of_the_mean_size": 0.3, "mean_absolute_difference_in_changes_between_members_as_percent_of_their_mean_size": 0.8}, "CCSD(T) against ωB97M-V": {"on_each_member's_sign": {"agree": 3, "disagree": 0}, "on_each_pair's_order": {"agree": 3, "disagree": 0}, "mean_difference": 0.0433, "mean_absolute_difference_as_percent_of_the_mean_size": 0.4, "mean_absolute_difference_in_changes_between_members_as_percent_of_their_mean_size": 3.7}}}, {"quantity": "the threshold at 0 K of dissociative attachment, with the electron on what remains, in eV", "methods_and_checks": ["A threshold is the least energy that an electron has to bring for the parts at rest, with no barrier or resonance calculated, and a negative one means that the step gives out energy. Single points in PySCF, in a triple-zeta basis with diffuse functions (quadruple zeta for CCSD(T)), on ωB97X-D3(BJ) structures, with a shared spin–orbit shift and, unless the value is vertical, zero-point energy. A member may never have been made. Each ion has the lowest form that any start reached. Other isomers weren't searched for, and may lie lower. Thresholds of attachment aren't checked against measurements."], "members": [{"member": "e⁻ + GaH2(SiMe3) → GaH2⁻ + SiMe3 (X = H)", "ωB97M-V": 1.8, "PBE0-D3(BJ)": 1.74, "r²SCAN-D4": 1.66, "B2GP-PLYP-D3(BJ)": 1.89, "CCSD(T)": 1.79}, {"member": "e⁻ + GaMe2(SiMe3) → GaMe2⁻ + SiMe3 (X = Me)", "ωB97M-V": 2.0, "PBE0-D3(BJ)": 1.96, "r²SCAN-D4": 1.86, "B2GP-PLYP-D3(BJ)": 2.02, "CCSD(T)": 1.95}, {"member": "e⁻ + Ga(SiMe3)Cl2 → GaCl2⁻ + SiMe3 (X = Cl)", "ωB97M-V": 0.08, "PBE0-D3(BJ)": 0.08, "r²SCAN-D4": 0.02, "B2GP-PLYP-D3(BJ)": 0.15, "CCSD(T)": 0.1}], "agreement": {"margin": 0.05, "all methods": {"on_each_member's_sign": {"agree": 2, "disagree": 0, "too_close_to_tell": 1}, "on_each_pair's_order": {"agree": 3, "disagree": 0}}, "PBE0-D3(BJ) against ωB97M-V": {"on_each_member's_sign": {"agree": 3, "disagree": 0}, "on_each_pair's_order": {"agree": 3, "disagree": 0}, "mean_difference": -0.0333, "mean_absolute_difference_as_percent_of_the_mean_size": 2.6, "mean_absolute_difference_in_changes_between_members_as_percent_of_their_mean_size": 3.1}, "r²SCAN-D4 against ωB97M-V": {"on_each_member's_sign": {"agree": 2, "disagree": 0, "too_close_to_tell": 1}, "on_each_pair's_order": {"agree": 3, "disagree": 0}, "mean_difference": -0.113, "mean_absolute_difference_as_percent_of_the_mean_size": 8.8, "mean_absolute_difference_in_changes_between_members_as_percent_of_their_mean_size": 4.2}, "B2GP-PLYP-D3(BJ) against ωB97M-V": {"on_each_member's_sign": {"agree": 3, "disagree": 0}, "on_each_pair's_order": {"agree": 3, "disagree": 0}, "mean_difference": 0.06, "mean_absolute_difference_as_percent_of_the_mean_size": 4.6, "mean_absolute_difference_in_changes_between_members_as_percent_of_their_mean_size": 3.6}, "CCSD(T) against ωB97M-V": {"on_each_member's_sign": {"agree": 3, "disagree": 0}, "on_each_pair's_order": {"agree": 3, "disagree": 0}, "mean_difference": -0.0133, "mean_absolute_difference_as_percent_of_the_mean_size": 2.1, "mean_absolute_difference_in_changes_between_members_as_percent_of_their_mean_size": 3.6}}}]}